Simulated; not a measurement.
{"series": "Al(CH2CHCH2)Cl2* → AlCl2* + CH2CHCH2*, on the clean faces of conductors", "what_changes": "the face", "about": "These values are gathered from the members' own records, and the series may have further members that aren't given here. A pair of members is compared in the methods that have both. The methods disagree on it if two put it in opposite orders, each by more than any stated margin, and it's otherwise too close to tell if one is within that margin. Signs are counted likewise. A percentage is null where the mean size is within the margin. Agreement between methods doesn't show that they're right.", "quantities": [{"quantity": "the reaction's energy, in eV", "methods_and_checks": ["Plane-wave PAW DFT. rev-vdW-DF2 made the structures and vibrations, from starts that learned potentials proposed, and r²SCAN+rVV10, optB88-vdW and RPBE are single points on those structures. optB88-vdW is close kin to rev-vdW-DF2, so their agreement shows little, and RPBE has no dispersion, so it binds large fragments too weakly. A star marks what is adsorbed. Each fragment is alone in its cell on a clean face, where a film that grows is crowded and rough. Energies are electronic, with no zero-point energy unless they say so. Against 9 binding energies of H, O and small molecules on Ru, Rh and Ir, derived from measurements, the mean absolute error was 0.33 eV (29% of the mean size) in rev-vdW-DF2, 0.49 (43%) in r²SCAN+rVV10, 0.33 (29%) in optB88-vdW and 0.29 (25%) in RPBE. In rev-vdW-DF2, all of them were too strong. RPBE's error is mostly that of NH₃ and two alkanes, which it binds too weakly or not at all. In rev-vdW-DF2, 7 differences between them of over 0.2 eV (0.61 on average) were 25% off, and 100% had the right sign. So rev-vdW-DF2 missed our pass mark (0.2 eV and 25%, with differences under 50% off and 85% right in sign). Trends between faces are barely tested. No measured case had a halogen, a precursor or a large ligand, or was on Mo or a compound. In all 26 whole reactions that were checked against tabulated enthalpies (of metal halides, carbonyls and RuO₄), all four methods put the way from the gaseous precursor to the film too far uphill, by a mean 1.6 to 1.9 eV a molecule (47% to 57% of the mean size). Their spread doesn't show this error, and how it's shared among the steps is unknown."], "members": [{"member": "CoAl(110)", "rev-vdW-DF2": -0.11, "r²SCAN+rVV10": -0.21, "optB88-vdW": -0.09, "RPBE": -0.17}, {"member": "IrAl(110)", "rev-vdW-DF2": -0.5, "r²SCAN+rVV10": -0.47, "optB88-vdW": -0.47, "RPBE": -0.62}, {"member": "NiAl(100)", "rev-vdW-DF2": -0.35, "r²SCAN+rVV10": -0.2, "optB88-vdW": -0.39, "RPBE": -0.56}, {"member": "NiAl(110)", "rev-vdW-DF2": 0.15, "r²SCAN+rVV10": 0.04, "optB88-vdW": 0.26, "RPBE": 0.16}, {"member": "Ni₂Al₃(10-11)", "rev-vdW-DF2": -0.25, "r²SCAN+rVV10": -0.14, "RPBE": -0.48}, {"member": "RhAl(110)", "rev-vdW-DF2": -0.35, "r²SCAN+rVV10": -0.3, "optB88-vdW": -0.31, "RPBE": -0.45}]}, {"quantity": "the barrier, as the rise from the reactants to the highest of them, the top and the products, in eV", "methods_and_checks": ["Plane-wave PAW DFT. rev-vdW-DF2 made the structures and vibrations, from starts that learned potentials proposed, and r²SCAN+rVV10, optB88-vdW and RPBE are single points on those structures. optB88-vdW is close kin to rev-vdW-DF2, so their agreement shows little, and RPBE has no dispersion, so it binds large fragments too weakly. A star marks what is adsorbed. Each fragment is alone in its cell on a clean face, where a film that grows is crowded and rough. Energies are electronic, with no zero-point energy unless they say so. Against 15 barriers of small molecules on Ru, Rh, Ir and NiAl, derived from measurements (three are those of functionals that match molecular beams, one of them RPBE), the mean absolute error was 0.41 eV (46% of the mean size) in rev-vdW-DF2, 0.50 (55%) in r²SCAN+rVV10, 0.35 (39%) in optB88-vdW and 0.16 (18%) in RPBE. On average rev-vdW-DF2 put the 7 from the gas 0.56 eV (77%) too low, the 5 splittings on the surface 0.29 eV (31%) too low and the 3 recombinations 0.28 eV (22%) too high. In rev-vdW-DF2, 29 differences between them of over 0.2 eV (0.87 on average) were 58% off, and 86% had the right sign. So rev-vdW-DF2 missed our pass mark (0.2 eV and 25%, with differences under 50% off and 85% right in sign). RPBE met it. Trends between faces are barely tested. No measured case had a halogen, a precursor or a large ligand, or was on Mo or a silicide. In all 26 whole reactions that were checked against tabulated enthalpies (of metal halides, carbonyls and RuO₄), all four methods put the way from the gaseous precursor to the film too far uphill, by a mean 1.6 to 1.9 eV a molecule (47% to 57% of the mean size). Their spread doesn't show this error, and how it's shared among the steps is unknown."]}]}